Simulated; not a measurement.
{"material": "amorphous Al₆₈Mg₃₂ oxynitride with 18% N", "family": "silicate glasses and oxynitrides", "design": {"base": "Al", "second": "Mg", "second_percent": 32, "third": null, "third_percent": 0, "fourth": null, "fourth_percent": 0, "nitrogen": 18}, "nominal_atomic_percent": {"Al": 30.5, "Mg": 14.35, "N": 9.93, "O": 45.22}, "method": "One cell of this glass, which learned potentials quenched from the melt and DFT then relaxed. One cell's values scatter about the glass's. Springs kept the hot anions from pairing. So fast a quench leaves more disorder than a real glass has, and the composition may really crystallise or unmix. VASP then calculated the cells in r²SCAN+rVV10 at one k-point, without spin. A cell counts as relaxed if no force is over 0.15 eV/Å. A learned potential proposes how the ions follow a strain or a field, and directions in which it slides are pinned. That can leave one cell's modulus a fifth too high. The moduli are Voigt's averages, an upper bound. Neighbours are counted within 1.32 times the cation's usual distance to its three nearest anions, and their means are over the cations. The mean bond length averages each kind of bond's median. The formation energy is from the elements' crystals and molecules, whose runs had their own cutoff and k-meshes, with no correction. The electrons' responses are plain r²SCAN's. The spectrum is of independent electrons on a finer mesh, with the empty bands raised by HSE06's shift. Tauc's line is fitted where α is 30,000 to 200,000 per cm, and no gap is given where it ends well below the cells' lowest transitions. The index is at 633 nm, from ε∞ in a finite field, with that spectrum's dispersion.", "check_against_measurements": {"summary": "Against measurements on dense films and bulk glasses of oxides and oxynitrides, this method's mean error, and its root-mean-square error in a change, were: density 1% low and 5% (45 cases); Young's modulus 18% low and 21% (29 cases); index 1% high and 3% (34 cases); dielectric constant κ 3% low and 37% (76 cases); Tauc gap 13% low and 23% (31 cases, and 1 with no value). Over amorphous materials of all sorts, they were 1% high and 2% for 50 bond lengths, and 1% high and 13% for 53 coordination numbers. No formation energy or thermal conductivity was compared.", "properties": {"density": {"bar": "met", "least_change_taken_as_resolved": "12%"}, "Young's modulus": {"bar": "missed, with an error in a change of 21% (23% among films), against a bar of 11% and 64% for predicting no change", "least_change_taken_as_resolved": "26%"}, "refractive index": {"bar": "missed, with an error in a change of 4.1% among films, against a bar of 3.5% and 19% for predicting no change", "least_change_taken_as_resolved": "7%"}, "dielectric constant κ": {"bar": "missed, with an error in a change of 37% (45% among films), against a bar of 15% and 90% for predicting no change", "least_change_taken_as_resolved": "57%"}, "Tauc gap": {"bar": "missed, with an error in a change of 23%, against a bar of 9% and 39% for predicting no change", "least_change_taken_as_resolved": "26%"}, "mean bond length": {"bar": "missed, with an error in a change of 2.7% among films, against a bar of 2% and 22% for predicting no change", "least_change_taken_as_resolved": "4%"}, "mean coordination number": {"bar": "missed, with an error in a change of 13% (15% among films), against a bar of 10% and 69% for predicting no change", "least_change_taken_as_resolved": "17%"}}}, "atoms_in_the_cell": {"Al": 30, "Mg": 14, "N": 10, "O": 44}, "density_g_per_cm3": 3.026, "youngs_modulus_gpa": 158.643, "mean_coordination": 4.455, "mean_bond_length_angstrom": 1.897, "formation_energy_ev_per_atom": -2.751, "static_dielectric_constant": 9.552, "refractive_index": 1.746, "tauc_gap_ev": 4.35, "bulk_modulus_gpa": 119.809, "shear_modulus_gpa": 62.003, "electronic_dielectric_constant": 2.984, "hse06_gap_between_levels_at_gamma_ev": 3.954, "failures": [], "structure_from_the_learned_potential": {"cubic_cell_side_angstrom": 10.31, "positions_angstrom": {"Al": [[9.162, 8.407, 0.512], [1.975, 2.735, 5.829], [6.685, 9.886, 4.132], [6.804, 2.115, 2.047], [9.516, 1.444, 0.467], [4.326, 0.015, 1.813], [4.888, 5.027, 9.607], [8.092, 3.922, 0.005], [0.886, 6.581, 0.351], [4.558, 2.856, 7.718], [4.568, 4.751, 5.527], [7.896, 1.545, 6.046], [7.129, 3.68, 7.567], [5.664, 0.18, 7.239], [7.737, 4.206, 4.468], [10.051, 6.231, 5.176], [2.849, 9.536, 4.22], [5.684, 6.354, 7.387], [7.228, 6.147, 1.072], [5.931, 8.17, 1.591], [5.101, 4.888, 2.788], [1.125, 5.459, 7.564], [4.188, 2.996, 1.024], [8.968, 1.488, 3.317], [0.713, 8.381, 3.262], [2.703, 0.139, 7.362], [3.673, 7.864, 6.951], [2.001, 4.195, 3.172], [2.952, 8.969, 10.268], [8.733, 10.231, 8.383]], "Mg": [[0.214, 10.138, 5.604], [6.182, 6.91, 4.389], [4.725, 1.928, 4.588], [0.687, 8.023, 7.901], [1.535, 3.771, 0.207], [6.411, 1.273, 9.708], [1.755, 1.27, 2.596], [10.086, 2.877, 8.014], [6.113, 8.295, 9.124], [8.466, 7.953, 6.292], [8.75, 6.197, 8.523], [9.882, 5.736, 2.583], [3.123, 6.429, 1.992], [2.647, 6.491, 4.853]], "N": [[3.797, 3.097, 5.996], [6.267, 0.746, 5.541], [5.942, 6.497, 2.366], [7.81, 2.223, 0.506], [3.546, 5.058, 3.718], [9.916, 6.309, 6.945], [4.636, 6.663, 5.865], [5.562, 4.562, 7.491], [7.388, 7.898, 0.484], [10.241, 7.663, 1.81]], "O": [[9.993, 7.443, 9.536], [1.186, 10.032, 3.836], [1.497, 1.14, 6.579], [3.696, 0.616, 3.499], [4.109, 3.333, 9.463], [6.273, 2.164, 7.961], [9.622, 9.27, 7.226], [4.772, 6.67, 8.919], [1.511, 2.757, 4.12], [7.441, 0.621, 2.859], [6.96, 10.058, 8.539], [9.321, 10.099, 10.069], [8.812, 1.468, 7.581], [2.204, 6.822, 7.016], [1.303, 5.184, 1.669], [2.955, 9.273, 5.962], [4.236, 4.881, 1.039], [8.037, 3.013, 3.226], [6.078, 4.757, 4.474], [5.483, 9.305, 2.87], [7.231, 7.129, 7.682], [7.889, 3.34, 5.993], [8.502, 4.167, 8.595], [10.213, 7.989, 4.8], [2.564, 2.869, 1.688], [8.667, 5.642, 4.218], [4.976, 8.88, 7.547], [5.391, 3.111, 2.558], [6.579, 4.911, 10.229], [1.134, 3.815, 6.954], [2.553, 7.929, 3.462], [5.179, 1.365, 0.964], [2.449, 7.389, 0.432], [7.286, 8.423, 4.821], [4.133, 1.025, 7.818], [4.748, 8.964, 0.447], [0.985, 5.495, 4.21], [2.666, 10.229, 1.167], [10.143, 1.318, 2.082], [2.304, 9.225, 8.593], [8.734, 5.172, 1.086], [0.221, 2.506, 9.853], [9.135, 0.98, 4.943], [1.176, 5.309, 9.329]]}}, "structure_relaxed_by_dft": {"cubic_cell_side_angstrom": 10.304, "positions_angstrom": {"Al": [[9.153, 8.407, 0.514], [1.973, 2.729, 5.825], [6.68, 9.875, 4.132], [6.806, 2.117, 2.04], [9.521, 1.439, 0.464], [4.321, 0.019, 1.811], [4.897, 5.014, 9.592], [8.103, 3.915, 0.005], [0.87, 6.587, 0.358], [4.555, 2.851, 7.708], [4.555, 4.743, 5.499], [7.894, 1.54, 6.049], [7.122, 3.663, 7.568], [5.659, 0.188, 7.246], [7.735, 4.205, 4.466], [10.057, 6.235, 5.18], [2.852, 9.538, 4.213], [5.68, 6.337, 7.378], [7.226, 6.144, 1.066], [5.93, 8.169, 1.587], [5.104, 4.888, 2.776], [1.122, 5.457, 7.563], [4.185, 2.998, 1.02], [8.968, 1.49, 3.322], [0.717, 8.383, 3.256], [2.694, 0.134, 7.364], [3.678, 7.856, 6.93], [1.998, 4.191, 3.174], [2.937, 8.968, 10.267], [8.731, 10.224, 8.377]], "Mg": [[0.217, 10.121, 5.598], [6.172, 6.901, 4.382], [4.734, 1.918, 4.602], [0.682, 8.02, 7.895], [1.534, 3.776, 0.211], [6.408, 1.263, 9.704], [1.753, 1.272, 2.593], [10.082, 2.878, 8.013], [6.101, 8.284, 9.109], [8.462, 7.943, 6.284], [8.748, 6.194, 8.517], [9.87, 5.742, 2.588], [3.114, 6.409, 1.978], [2.655, 6.487, 4.839]], "N": [[3.795, 3.097, 5.988], [6.266, 0.733, 5.544], [5.948, 6.494, 2.362], [7.815, 2.212, 0.501], [3.55, 5.049, 3.714], [9.916, 6.313, 6.945], [4.631, 6.651, 5.857], [5.553, 4.546, 7.497], [7.38, 7.894, 0.472], [10.233, 7.661, 1.808]], "O": [[9.976, 7.447, 9.531], [1.19, 10.035, 3.83], [1.496, 1.135, 6.568], [3.697, 0.629, 3.499], [4.106, 3.326, 9.457], [6.265, 2.144, 7.952], [9.61, 9.265, 7.218], [4.788, 6.66, 8.919], [1.49, 2.761, 4.118], [7.433, 0.627, 2.867], [6.96, 10.041, 8.532], [9.321, 10.094, 10.061], [8.807, 1.471, 7.587], [2.216, 6.811, 7.024], [1.3, 5.18, 1.673], [2.94, 9.266, 5.959], [4.228, 4.881, 1.034], [8.045, 3.02, 3.221], [6.076, 4.759, 4.47], [5.472, 9.299, 2.872], [7.225, 7.117, 7.667], [7.876, 3.335, 5.989], [8.498, 4.161, 8.587], [10.225, 7.995, 4.806], [2.562, 2.875, 1.695], [8.661, 5.649, 4.234], [4.952, 8.885, 7.55], [5.405, 3.123, 2.538], [6.578, 4.888, 10.24], [1.139, 3.812, 6.955], [2.557, 7.929, 3.456], [5.178, 1.365, 0.965], [2.439, 7.385, 0.434], [7.285, 8.407, 4.809], [4.121, 1.028, 7.808], [4.739, 8.964, 0.448], [0.988, 5.504, 4.201], [2.656, 10.226, 1.18], [10.138, 1.315, 2.082], [2.272, 9.234, 8.6], [8.743, 5.179, 1.078], [0.231, 2.507, 9.849], [9.131, 0.975, 4.946], [1.156, 5.311, 9.33]]}}, "run_times": ["melt and quench on the learned potential PET-MAD-S 1.6 (with VASP's single points, to correct its pressure), 6 runs (96 to 98 atoms): 5,307 to 5,393 s each on 4 vCPUs (AMD EPYC).", "r²SCAN+rVV10 relaxation in VASP, 6 runs (96 to 98 atoms): 162 to 353 s each on 16 vCPUs (AMD EPYC, Intel Xeon).", "r²SCAN response to a field in VASP, 4 runs (96 to 98 atoms): 753 to 1,519 s each on 16 vCPUs (AMD EPYC).", "r²SCAN+rVV10 force constants in VASP, 4 runs (96 to 98 atoms): 373 to 791 s each on 16 vCPUs (AMD EPYC, Intel Xeon).", "r²SCAN+rVV10 elastic constants in VASP, 6 runs (96 to 98 atoms): 526 to 1,005 s each on 16 vCPUs (AMD EPYC, Intel Xeon).", "HSE06 levels in VASP, 4 runs (96 to 98 atoms): 101 to 155 s each on 16 vCPUs (AMD EPYC, Intel Xeon).", "r²SCAN optical spectrum in VASP, 4 runs (96 to 98 atoms): 291 to 430 s each on 16 vCPUs (AMD EPYC)."]}